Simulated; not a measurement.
{"formula": "BaNiGe", "space_group": "Pnma", "property": "band gap", "method": {"name": "HSE06, without phonons or spin–orbit coupling", "program": "dft", "known_error": "In our tests HSE06 closed several narrow gaps, of up to 0.3 eV, and an optical one of 0.75 eV. A zero can also be false where the real crystal has a lower symmetry."}, "structure": {"cell": {"a": 6.014, "b": 4.175, "c": 12.05}, "sites": [["Ba", "4c", 0.1184, 0.25, 0.1484], ["Ni", "4c", 0.0944, 0.25, 0.4594], ["Ge", "4c", 0.3716, 0.25, 0.8811]], "relaxed_in": "r²SCAN", "starting_structure": "a measured one from the Crystallography Open Database"}, "values": {"band_gap_eV": 0.0}, "ground_state": {"method": "r²SCAN", "program": "dft", "energy_above_hull_meV_per_atom": 0, "band_gap_eV": 0.0, "magnetic_order": "none"}, "run_times": {"this_property": ["HSE06 single point with band energies (12 atoms, 64 k-points, bands at 6 k-points): 5.3 min on 16 vCPUs (AMD EPYC)."]}}